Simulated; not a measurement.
{"formula": "Ca2Sb2O7", "space_group": "Imma", "property": "large polarons", "method": {"name": "r²SCAN, by Fröhlich's model and Feynman's solution of it, from the band masses, the Born charges and the vibrations at Γ", "program": "dft", "known_error": "In our tests on six simple semiconductors and halides, the electrons' coupling lay within 20% of the value that follows from measurements in five (listed by Devreese, arXiv:cond-mat/0004497) and was half of it in CuCl (whose measured phonon we took from memory), and holes, edges of d or f bands and compounds of Pb, Bi or Po weren't tested."}, "notes": ["Spin–orbit coupling is left out. Where an edge is made of the levels of Sb, other than s levels, it can change that carrier's mass severalfold, and the other values change with the mass.", "Masses are in electron masses, at the polar phonons' energy from each band edge, and α is the Fröhlich coupling. The model leaves out short-range forces, which can trap a carrier whatever its α.", "Here k is in the reciprocal vectors of the cell that is given.", "The remaining notes are on the crystal's structure and ground state.", "The gap in r²SCAN is typically 20 to 30% too narrow, by our tests."], "caution": "The crystal's structure or ground state is in some doubt; see the notes after the results.", "structure": {"cell": {"a": 7.314, "b": 10.228, "c": 7.479}, "sites": [["Ca", "4a", 0, 0, 0], ["Ca", "4c", 0.25, 0.25, 0.25], ["Sb", "4b", 0, 0, 0.5], ["Sb", "4d", 0.25, 0.25, 0.75], ["O", "4e", 0, 0.25, 0.8472], ["O", "8h", 0, 0.0938, 0.2713], ["O", "16j", 0.2086, 0.1182, 0.5634]], "relaxed_in": "r²SCAN", "starting_structure": "a calculated one from the Materials Project"}, "values": {"electron_frohlich_coupling": 2.0, "electron_polaron_binding_meV": 119, "electron_polaron_mass_m_e": 0.52, "hole_frohlich_coupling": 4.95, "hole_polaron_binding_meV": 314, "hole_polaron_mass_m_e": null, "mean_longitudinal_polar_phonon_meV": 58}, "ground_state": {"method": "r²SCAN", "program": "dft", "energy_above_hull_meV_per_atom": 0, "magnetic_order": "none"}, "notes_on_the_results": {"notes": ["ε∞ is 3.65 and ε₀ is 16.6, and 1/ε∞ − 1/ε₀, as a mean over directions, is 0.213. The longitudinal polar modes that screen most lie between 22 and 98 meV. One mean stands for them only roughly.", "Electrons, at Γ: the conductivity mass is 0.35, and α uses ⟨√m⟩² = 0.35. Summed over the polar modes, α is 2.00, and with a mean phonon of 58 meV the length √(ħ/2mω) is 13.8 Å. The polaron is bound by 119 meV, and its mass is 0.52.", "Holes, at the zone-boundary point k = (0.5, 0, 0.5): the conductivity mass is 2.3, and α uses ⟨√m⟩² = 2.2. Summed over the polar modes, α is 4.95, and with a mean phonon of 59 meV the length √(ħ/2mω) is 5.4 Å. The polaron is bound by 314 meV, and its mass is 11. With the band's anisotropy, the coupling adds to the polaron's mass, to first order, as α = 5.81 would in a round band. By direction and band, the masses run from about 1.3 to 8.6 or more, so one mass stands for them only roughly. The polaron's mass counts as no value, since at so strong a coupling it rises steeply with any error in α, and the carrier may trap itself.", "Each band within 0.12 eV of an edge is calculated out to 0.4 Å⁻¹ from it, and interpolated smoothly between the calculated directions. The conductivity mass is from the carriers' mean squared speed in those bands, by Boltzmann's weights. Their kT is set to two fifths of the phonons' energy, so that a parabolic band's current would be carried at that energy.", "For the coupling and the range of masses, a band is taken as a parabola in each direction, which understates α and the polaron's mass where it flattens further out. Where it doesn't reach the phonons' energy, the parabola is fitted where it comes nearest to that, and is rough. In the coupling, a split-off band counts by its Boltzmann factor at 300 K, or is left out if it's over 0.04 eV away and flat in some direction. A polaron's mass is the conductivity mass times the factor that Feynman's whole solution gives for the ellipsoid that best fits its band.", "The remaining notes are on the crystal's structure and ground state.", "Only estimates put some other structures of this formula higher, so one may still be lower. They rest partly on a stored DFT result in the DFT code's r²SCAN+rVV10, shifted by a fit to the scale of the DFT code's r²SCAN, and partly on structures that a learned potential relaxed, and DFT didn't."]}, "run_times": {"this_property": ["r²SCAN DFPT Γ-point phonons, permittivity and Born charges with their ground state (22 atoms, 45 k-points, 45-point k-mesh for the density and further k-points of its own for the field's response): 55 s on 16 vCPUs (AMD EPYC).", "r²SCAN single point with band energies, 2 runs (22 atoms, 45 k-points): 13 s (bands at 56 k-points) and 16 s (bands at 105 k-points) on 16 vCPUs (AMD EPYC).", "Together these used 22 vCPU-minutes."]}}